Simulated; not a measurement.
{"formula": "Rb2PuCl5", "space_group": "Pnma", "property": "a calculation that gave no result", "of": {"calculation": "the electrons' response", "settings": {"functional": "hse06"}}, "method": {"name": "the electrons' response in HSE06, for the crystal as relaxed in r²SCAN+rVV10", "program": "dft"}, "notes": ["The remaining notes are on the crystal's structure and ground state.", "A partly filled 5f shell has several states in r²SCAN, and a calculation can end in one that is up to 0.1 eV per atom above the lowest, with another gap and another ranking of the magnetic orders.", "r²SCAN puts the filled 5f levels of plutonium too high and the empty ones too low, so the real gap may be much wider than r²SCAN's, as it was by 1.5 to 2 eV in our tests of three dioxides.", "With spin–orbit coupling a gap in r²SCAN+rVV10 is usually too narrow, so it needn't be nearer the real one than the gap without.", "r²SCAN+rVV10 can choose the wrong magnetic order, or give one to a crystal that really has none."], "caution": "The crystal's structure or ground state is in some doubt; see the notes after the results.", "structure": {"cell": {"a": 12.87, "b": 8.952, "c": 8.043}, "sites": [["Rb", "8d", 0.1686, 0.0081, 0.065], ["Pu", "4c", 0.0035, 0.25, 0.5659], ["Cl", "4c", 0.0089, 0.25, 0.9129], ["Cl", "4c", 0.1835, 0.25, 0.3865], ["Cl", "4c", 0.2981, 0.25, 0.8479], ["Cl", "8d", 0.0707, 0.541, 0.6691]], "relaxed_in": "r²SCAN+rVV10", "starting_structure": "a measured one from the Crystallography Open Database"}, "ground_state": {"method": "r²SCAN+rVV10", "program": "dft", "energy_above_hull_meV_per_atom": 0, "magnetic_order": "ferromagnetic", "kind_of_order_is_decided_in_this_method": false}, "notes_on_the_results": {"notes": ["It was stopped before it finished.", "The remaining notes are on the crystal's structure and ground state.", "The crystal's relaxation moved far from the starting structure.", "The ground state's moments on plutonium are the spins alone, without the orbital moments that spin–orbit coupling brings. The real moments on plutonium, and their order, may be quite different, or they may vanish.", "The magnetic order is undecided, since the lowest states are too close to rank with confidence.", "The ground state's band edges weren't searched for again with spin–orbit coupling, so its gap with that may be too wide."]}, "run_times": {"this_calculation": ["HSE06 single point (32 atoms, 12 k-points, spin-polarised): 32 min on 16 vCPUs (Intel Xeon).", "HSE06 DFPT permittivity and Born charges with their ground state, unfinished (32 atoms, 12 k-points, spin-polarised): 10 h on 32 vCPUs (Intel Xeon).", "Together these used 329 vCPU-hours."]}}